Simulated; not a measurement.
{"formula": "BiCu6S6", "space_group": "Cm", "property": "relaxed structure and formation energy", "method": {"name": "r²SCAN", "program": "dft", "known_error": "On compounds other than oxides and halides in our tests, it missed measured formation enthalpies by 0.06 eV per atom and volumes by 1.6% on average. Its competing phases and elements may have used any of our builds. Put on one zero, their energies agreed within 0.13 meV per atom in nine of ten, but about one magnetic run in fifty ended in another state."}, "notes": ["The values with spin–orbit coupling rest on a further run, with no atom moved. All the others leave it out. In our tests on four compounds of Pb, formation energies lay 0.12 eV per atom below measured enthalpies on average without the coupling, and 0.03 below with it.", "The hull is built from a list of measured and predicted phases of these elements, in the same method. Most of those were relaxed by a learned potential and then loosely by DFT, which in a few left the potential's cell as it was.", "In our tests the cohesive energies of 22 transition metals missed by 0.4 eV per atom on average, and a compound carries its elements' errors in proportion.", "Without spin–orbit coupling, which lowers free atoms of Tl, Pb, Bi and Po, the cohesive energy is too high.", "The states at the Fermi level are averaged over about 0.1 eV.", "A label such as Cu1 counts that element's sites, in the structure's order.", "The formation energy is relative to rhombohedral Bi, fcc Cu and orthorhombic S₈."], "structure": {"cell": {"a": 6.838, "b": 3.74, "c": 18.777, "beta": 91.15}, "sites": [["Bi", "2a", 0, 0, 0], ["Cu", "2a", 0.1247, 0, 0.3501], ["Cu", "2a", 0.3436, 0, 0.4585], ["Cu", "2a", 0.3501, 0, 0.2112], ["Cu", "2a", 0.4597, 0, 0.6844], ["Cu", "2a", 0.6359, 0, 0.5518], ["Cu", "2a", 0.6745, 0, 0.7921], ["S", "2a", 0.0259, 0, 0.2407], ["S", "2a", 0.307, 0, 0.5802], ["S", "2a", 0.3319, 0, 0.0885], ["S", "2a", 0.6539, 0, 0.4176], ["S", "2a", 0.6682, 0, 0.9108], ["S", "2a", 0.9859, 0, 0.7511]], "relaxed_in": "r²SCAN", "before_relaxation": {"source": "a calculated one from the Materials Project", "space_group": "P1", "cell": {"a": 3.8, "b": 3.903, "c": 19.091, "alpha": 91.89, "beta": 90.39, "gamma": 117.5}, "sites": [["Bi", "1a", 0, 0, 0], ["Cu", "1a", 0.1295, 0.5696, 0.1976], ["Cu", "1a", 0.3152, 0.6197, 0.4519], ["Cu", "1a", 0.5654, 0.1003, 0.3081], ["Cu", "1a", 0.6201, 0.2418, 0.792], ["Cu", "1a", 0.6338, 0.2636, 0.5429], ["Cu", "1a", 0.8782, 0.7465, 0.6499], ["S", "1a", 0.0315, 0.0361, 0.2509], ["S", "1a", 0.3293, 0.6505, 0.5828], ["S", "1a", 0.3363, 0.6597, 0.0882], ["S", "1a", 0.64, 0.3184, 0.9141], ["S", "1a", 0.649, 0.2758, 0.4211], ["S", "1a", 0.9503, 0.8918, 0.7618]]}}, "values": {"formation_energy_eV_per_atom": -0.248, "energy_above_hull_meV_per_atom": 56, "cohesive_energy_eV_per_atom": 3.58, "band_gap_eV": 0.0, "states_at_fermi_level_per_eV_per_atom": 0.59, "unenhanced_sommerfeld_coefficient_mJ_per_K2_per_mol_of_atoms": 1.38, "density_g_per_cm3": 5.41, "volume_Å3_per_atom": 18.46, "magnetic_order": "none", "formation_energy_with_spin_orbit_eV_per_atom": -0.222, "band_gap_with_spin_orbit_eV": 0.0, "states_at_fermi_level_with_spin_orbit_per_eV_per_atom": 0.6, "dimensions_of_bonding": 3, "is_polar": true, "nearest_neighbours_Å": {"Cu–S": 2.15, "Bi–S": 2.77}, "neighbours": {"Bi": "6 S (4 at 2.77 and 2 at 2.79 Å) [BiS₆ octahedron, angles 85 to 95°]", "Cu1": "3 S (1 at 2.15 and 2 at 2.27 Å) and 1 Cu at 2.50 Å [CuS₃, with angles of 111 and 124°]", "Cu2 and Cu5": "4 S at 2.26 to 2.53 Å and 2 Cu at 2.50 to 2.79 Å [CuS₄ tetrahedron, uneven bonds, angles 102 to 117°]", "Cu3": "4 S (2 at 2.28, 1 at 2.30 and 1 at 2.31 Å) [CuS₄ tetrahedron, angles 102 to 117°]", "Cu4": "3 S (1 at 2.20 and 2 at 2.25 Å) and 2 Cu at 2.47 and 2.79 Å [CuS₃, with angles of 112 and 122°]", "Cu6": "4 S (1 at 2.23, 1 at 2.28 and 2 at 2.39 Å) and 1 Cu at 2.47 Å [CuS₄ tetrahedron, angles 103 to 113°]", "S1": "4 Cu (1 at 2.15, 2 at 2.28 and 1 at 2.30 Å)", "S2": "5 Cu at 2.20 to 2.32 Å", "S3 and S5": "1 Cu at 2.23 to 2.31 Å and 3 Bi at 2.77 to 2.79 Å", "S4": "6 Cu (3 at 2.27, 2 at 2.39 and 1 at 2.53 Å)", "S6": "5 Cu (2 at 2.25, 1 at 2.28 and 2 at 2.39 Å)"}, "shortest_distances_of_other_pairs_Å": {"Bi–Bi": 3.74}, "lowest_mixture_of_other_formulas": [{"formula": "Cu3S2", "space_group": "P-42_1m", "share_of_atoms": 0.577, "formation_energy_eV_per_atom": -0.267, "structure_is_by_analogy": true}, {"formula": "CuS", "space_group": "R-3m", "share_of_atoms": 0.231, "formation_energy_eV_per_atom": -0.293, "structure_is_from": "our own calculations"}, {"formula": "Bi2S3", "space_group": "Pnma", "share_of_atoms": 0.192, "formation_energy_eV_per_atom": -0.427, "structure_is_from": "the Materials Project"}], "energy_above_that_mixture_meV_per_atom": 56}, "notes_on_the_results": {"notes": ["DFT reaches this structure both by itself and after a learned potential has taken the relaxation's first steps. No distortion of lower symmetry was looked for, except any that an order of spins or orbitals brings, so the crystal may be unstable against one.", "The crystal's relaxation began in space group P1 with 13 atoms in the primitive cell, and ended within 0.03 Å of the higher symmetry of space group Cm.", "Through its 6 S, Bi shares edges with 6 Bi, and corners with 6 Cu. Through its 3 to 4 S, each Cu shares edges with 0 to 4 Cu, and corners with 0 to 3 Bi and 9 to 11 Cu (Cu–S–Cu 76 to 150°).", "The CuS in the mixture lies 8 meV per atom below a measured form, which is in space group P6_3/mmc (COD 9009723).", "No other structure of this formula was found to lie lower.", "No lower state came from starting with parallel or opposed spins."]}, "run_times": {"relaxation_and_ground_state": ["The learned potential PET-MAD, first guess at the structure, which DFT may not use (13 atoms): 18 s on 4 vCPUs (AMD EPYC).", "r²SCAN single point, 2 runs (13 atoms, spin-polarised): 1.8 min (36 k-points) and 2.1 min (48 k-points) on 4 vCPUs (Intel Xeon).", "r²SCAN single point, 15 runs (light settings): from 12 s (13 atoms, 160 k-points) to 1.9 min (13 atoms, 144 k-points, spin-polarised) on 16 vCPUs, summing to 10 min.", "r²SCAN relaxation, 4 runs (13 atoms): from 45 s (160 k-points, 7 steps) to 88 s (70 k-points, spin-polarised, 7 steps) on 16 vCPUs (Intel Xeon), summing to 5.1 min.", "r²SCAN single point with band energies (13 atoms, 198 k-points, bands at 508 k-points): 66 s on 16 vCPUs (Intel Xeon).", "r²SCAN single point with density of states (13 atoms, 96 k-points, 768-point k-mesh for the density of states): 46 s on 16 vCPUs (Intel Xeon).", "r²SCAN+SOC single point with density of states (13 atoms, 96 k-points, 768-point k-mesh for the density of states): 4.0 min on 16 vCPUs (Intel Xeon).", "Together these used 5.9 vCPU-hours."]}}